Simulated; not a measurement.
{"formula": "Y4IrAl12", "space_group": "Im-3m", "property": "optical response and colour of a metal", "method": {"name": "r²SCAN", "program": "dft", "known_error": "In our tests on 21 metals, its reflectance near 633 nm missed the measured one by 4 percentage points in the median, but by 19 to 28 in copper, TiN and AuAl₂, and in an earlier test by 38 in VN."}, "notes": ["The spectrum is that of independent particles, without local fields or spin–orbit coupling. The free electrons' damping isn't calculated, but taken as 0.1 eV. The transitions between bands are smeared by 0.1 eV, and their lifetimes, which would smooth peaks and dips, are left out.", "A reflectance is a flat surface's at normal incidence, and the colour is that of its mirror reflection in daylight. They and ε are means over polarisations. The film is free-standing and has that mean ε, and the sunlight is AM1.5G. The sphere is far smaller than the wavelength, and a value for a range is a mean over photon energy. The dip is the lowest clear local minimum from 390 to 750 nm, and its place is only rough.", "The lowest plasmon is taken as the first energy at which ε₁ rises through zero with an ε₂ under 2, or under 5 if that zero is sharp. The strongest peak of energy loss can lie far higher. Over 8 eV ε₁ often grazes zero, so the plasmon can be many eV wide, and another zero could have counted. Its energy hasn't been tested against measurement."], "structure": {"cell": {"a": 8.608}, "sites": [["Y", "8c", 0.25, 0.25, 0.25], ["Ir", "2a", 0, 0, 0], ["Al", "12d", 0.25, 0, 0.5], ["Al", "12e", 0.2876, 0, 0]], "relaxed_in": "r²SCAN", "starting_structure": "a calculated one from the Alexandria database"}, "values": {"unscreened_plasma_energy_of_free_electrons_eV": 3.52, "lowest_plasmon_eV": 15.33, "interband_onset_eV": null, "reflectance_percent": {"450 nm": 58, "550 nm": 56, "633 nm": 55, "650 nm": 55}, "permittivity_at_633_nm": {"ε1": 2.8, "ε2": 25}, "dip_in_reflectance": {"wavelength_nm": 700, "reflectance_percent": 54}, "interband_ε2": {"0.5 eV": 80, "0.75 eV": 48, "1 eV": 36, "1.25 eV": 38, "1.5 eV": 29, "2 eV": 25, "3 eV": 15, "5 eV": 9.5}, "colour_CIELAB": {"L*": 80, "a*": 0, "b*": -2, "C*": 2}, "sunlight_absorbed_by_an_opaque_piece_percent": 40, "daylight_through_a_10_nm_film_percent": 18, "absorption_of_a_small_sphere_in_water_um2_per_um3": {"400 to 700 nm": 13, "700 to 1350 nm": 4.6}, "mean_interband_ε2_from_800_to_2500_nm": 43}, "ground_state": {"method": "r²SCAN", "program": "dft", "energy_above_hull_meV_per_atom": 32, "magnetic_order": "none"}, "notes_on_the_results": {"notes": ["The mean ε₁ first rises through zero at 0.92 eV, but with an ε₂ of 36 that is too damped to count as a plasmon. The lowest zero that is sharp, or has little loss, is the plasmon at 15.33 eV.", "The mean ε₂ of the transitions between bands is already over 1 at 0.3 eV, the lowest energy that is looked at, so no onset is given. A clear window, in which it stays under 1 just above the plasmon, is looked for only where the plasmon lies under 5 eV.", "The absorption of a small sphere of it in water has no strong, clear peak between 0.5 and 5 eV, but rises to 56 μm² per μm³ by 5 eV. The sphere's plasmon needs ε₁ near −3.5 and a small ε₂."]}, "run_times": {"this_property": ["r²SCAN single point with independent-particle optics (17 atoms, 6×6×6 k-mesh, 167 bands, k·p interpolation between the k-points): 59 s on 4 vCPUs (AMD EPYC)."]}}